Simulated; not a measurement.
{"formula": "Ba2SrTeO6", "space_group": "R-3", "property": "point defect", "of": {"defect": "Sr on Ba's site"}, "method": {"name": "DD-RSH-CAM supercell at one k-point, with the atoms held where r²SCAN left them after a search in PBEsol, and corrected for its size", "program": "VASP 6.6.1, with our DFT code for the band gap and the permittivities, and pydefect 0.10.1 for the correction", "known_error": "This sort of defect wasn't checked systematically, but donors' levels deeper than 0.1 eV were 0.4 eV from measured ones on average, and anion vacancies' 0.2 eV."}, "notes": ["Charges from +2 to −2 were calculated, in a supercell of 60 atoms whose images lie 10.4 Å apart. There, at one mean-value k-point, away from Γ, VASP relaxed 17 defect structures with PBEsol, and then, with r²SCAN, the best at each charge that the defect held. A relaxation stops, often at its first step in the second functional, once it is predicted to gain under 4 meV more in the first or 8 meV in the second, and that gain is counted. One that runs out of steps may have up to 50 meV left. The size correction (after Kumagai and Oba) uses a static permittivity of 15.0 to 19.5 by axis.", "An electron that might trap itself beside it wasn't sought. This Sr has its usual valence at a charge of 0, so at −2 the last electrons may be trapped on the host's atoms beside it. This Sr has no valence electron left to give once the defect's charge is 0, so at +2 the further holes are on the host's atoms. Only the nearest neighbours are listed, so longer bonds may be left out.", "In our tests on nine oxides of Zn, Cd or main-group metals, DD-RSH-CAM's gap was always wider than the measured one, by 0.7 eV on average. So this gap may be too wide, and levels may lie nearer one edge or both than is given.", "The remaining notes are on the crystal's structure and ground state.", "The gap in r²SCAN is typically 20 to 30% too narrow, by our tests."], "caution": "Some of these results are doubtful; see the notes after them.", "values": {"host_band_gap_eV": 7.0, "stable_charges": null, "transition_levels": [{"charges": "+2/+1", "above_valence_band_eV": null, "below_conduction_band_eV": null}, {"charges": "+1/0", "above_valence_band_eV": null, "below_conduction_band_eV": null}, {"charges": "0/-2", "above_valence_band_eV": null, "below_conduction_band_eV": null}]}, "structure": {"cell": {"a": 6.113, "c": 14.745}, "sites": [["Ba", "6c", 0, 0, 0.2516], ["Sr", "3a", 0, 0, 0], ["Te", "3b", 0, 0, 0.5], ["O", "18f", 0.0399, 0.4721, 0.2422]], "relaxed_in": "r²SCAN", "starting_structure": "a calculated one from the Materials Project"}, "ground_state": {"method": "r²SCAN", "program": "our DFT code", "energy_above_hull_meV_per_atom": 0, "magnetic_order": "none"}, "notes_on_the_results": {"notes": ["VASP then ran DD-RSH-CAM on five of the defect's structures and on the perfect cell, with the atoms held. Those are the states that were stable in r²SCAN or might become so, and the hybrid hasn't tested any other charge. The valence-band top is the perfect cell's highest level, moved by r²SCAN's step from its k-point to the true top, and the gap of 7.0 eV is DD-RSH-CAM's by our DFT code. These values leave out spin–orbit coupling, which hardly changes the ground state's gap. DD-RSH-CAM's share of exact exchange falls from 100% at short range to 28% at long range, which is the inverse of the crystal's electronic permittivity, and is half way between at 0.3 Å.", "The study in r²SCAN has these doubts. At a charge of −2, but for the move of the conduction-band bottom to HSE06's, electrons are bound hardly more deeply than in the perfect crystal, if at all, and may lie on the host. So that charge isn't counted. A hole traps itself beside it by 0.75 eV, and in the perfect crystal by 0.64 eV, so the defect hardly binds it, and the energy and levels at a charge of +1 aren't counted. Whether a charge more negative than 0 is stable isn't known, since that turns on an energy that this method can't give. The hybrid ran only on its structures, so a level beside a charge of +1 and −2 isn't settled here either.", "As the Fermi level rises through the gap, the defect's charge seems to go from +2 to +1, then 0, then −2. (+2/+1) isn't settled, and came out 1.50 eV above the valence-band top and 5.50 eV below the conduction-band bottom. (+1/0) isn't settled, and came out 1.53 eV above the valence-band top and 5.47 eV below the conduction-band bottom. (0/−2) isn't settled, and came out 6.09 eV above the valence-band top and 0.91 eV below the conduction-band bottom. It takes more than one electron at once (negative U), and there the charge −1 lies 0.43 eV higher.", "Counting from the valence-band top, the study from r²SCAN's energies, in HSE06's gap of 5.3 eV, has (+1/0) at 0.75 eV; (0/−2) at 4.77 eV. That puts (+1/0) 4.53 eV and (0/−2) 0.51 eV below HSE06's conduction-band bottom. That study's energy at a charge of +1 isn't plain r²SCAN's, whose self-interaction tends to spread a carrier. The trapped hole's energy is taken from its orbital, as calculated in the same structure without that carrier. Not all of that study's levels are settled.", "At a charge of 0, it has 9 O at 2.65 to 3.38 Å, where Ba had 12 O at 2.78 to 3.36 Å (of which 3 O are now 3.34 to 3.37 Å away). At a charge of +1, with one unpaired electron and 90% of the atoms' spin on two O, it has 10 O at 2.63 to 3.43 Å, where Ba had 12 O at 2.78 to 3.36 Å (of which 2 O are now 3.38 to 3.62 Å away), and lies 0.3 Å off the site. At a charge of −2, it has 10 O at 2.41 to 3.50 Å, where Ba had 12 O at 2.78 to 3.36 Å (of which 2 O are now 3.34 Å away). At a charge of +2, it has 10 O at 2.62 to 3.43 Å, where Ba had 12 O at 2.78 to 3.36 Å (of which 2 O are now 3.40 to 3.68 Å away), and lies 0.4 Å off the site, and 2 O atoms have moved 0.7 to 0.8 Å towards the defect's site, and two O have formed a bond of 1.53 Å.", "At a charge of −2, DD-RSH-CAM leaves a force of 0.9 eV/Å, net of any in the perfect cell, on an atom, so that state might gain up to some tenths of an eV by relaxing. With self-interaction taken out, the study in r²SCAN traps a hole 0.75 eV from the valence-band top, at a charge of +1. Methods can differ by half an eV or more on such a carrier, even on one structure."]}, "run_times": {"this_property": ["Our DFT code, r²SCAN DFPT permittivity and Born charges with their ground state (10 atoms, 4×4×4 k-mesh, further k-points of its own for the field's response): 9 s on 16 vCPUs (AMD EPYC).", "Our DFT code, RPA@r²SCAN dielectric matrix at one q-point with its ground state (10 atoms, 4 k-points, 664 empty bands, 150 eV screening cutoff): 9 s on 16 vCPUs (AMD EPYC).", "Our DFT code, DD-RSH-CAM single point (10 atoms, 3×3×3 k-mesh): 19 s on 16 vCPUs (AMD EPYC).", "Our DFT code, DD-RSH-CAM's screened stand-in single point with band energies (10 atoms, 3×3×3 k-mesh, bands at 4 k-points): 34 s on 16 vCPUs (AMD EPYC).", "Our DFT code, r²SCAN single point (10 atoms, 4×4×4 k-mesh): 6 s on 4 vCPUs (AMD EPYC).", "Our DFT code, HSE06 single point with band energies (10 atoms, 3×3×3 k-mesh, bands at 4 k-points): 30 s on 16 vCPUs (AMD EPYC).", "Our DFT code, r²SCAN single point with band energies (10 atoms, 5×5×5 k-mesh, bands at 4 k-points): 7 s on 4 vCPUs (AMD EPYC).", "Our DFT code, r²SCAN DFPT Γ-point phonons, permittivity and Born charges with their ground state (10 atoms, 4×4×4 k-mesh, further k-points of its own for the field's response): 24 s on 16 vCPUs (AMD EPYC).", "pydefect, finite-size charge corrections, 30 runs: 2 to 4 s each on 4 vCPUs, summing to 76 s.", "Its runs, timed or not, include those on the perfect crystal, and the semilocal search for the defect's structures."]}}